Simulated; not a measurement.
{"formula": "Zn4MnS5", "space_group": "P3m1", "property": "phonon spectrum", "method": {"name": "harmonic phonons by finite displacements in r²SCAN", "program": "The DFT code for the forces and phonopy 4.13 for the dynamical matrices, with our own scripts for the force constants, their interpolation and the sums", "known_error": "In our tests of r²SCAN on magnetic insulators, mostly with a U, the highest optical frequency at Γ, without any longitudinal shift, was typically 1% from the measured one and at worst 35% (17 crystals), and the entropy, which lacks the spins' part, up to 22% too low (4). Those tests had phonopy's usual interpolation, and not this one, which hasn't been tested against measurement. It's least sure for the softest sound waves, which it can make too stiff or too soft, and so for the displacements, above all in layers, chains or molecules."}, "notes": ["The force constants are from frozen waves at 6 distinct wavevectors, on a superlattice that is at least 7 Å across.", "Its magnetic state has less symmetry than its space group, as has any distortion that comes with it, which can split modes, and where it makes two kinds of one named point, the softer is listed.", "The LO–TO splitting is from Born charges and ε∞ found by perturbation theory with PBEsol+U, on the crystal as relaxed in PBEsol+U, with a U of 3.9 eV on Mn, so the longitudinal modes and the highest frequency are less sure than the rest.", "On a superlattice under 10 Å across the displacements may be off by 5% or more, since it has few of the long waves on which they rest.", "The sums over the modes are given whether or not the crystal survives to each temperature, and leave out anharmonicity, thermal expansion and the spins' part.", "An instability between the calculated wavevectors could be missed, as could a weak one to a uniform strain.", "The Debye temperature is that of a Debye spectrum with the same mean frequency, and can lie far from the usual one, which rests on the sound waves.", "The remaining notes are on the crystal's structure and ground state.", "A non-collinear magnetic order, of which none was calculated, may be lower.", "r²SCAN can choose the wrong magnetic order, or give one to a crystal that really has none."], "caution": "The crystal's structure or ground state is in some doubt; see the notes after the results.", "structure": {"cell": {"a": 3.822, "c": 31.553}, "sites": [["Zn", "1a", 0, 0, 0], ["Zn", "1a", 0, 0, 0.1974], ["Zn", "1a", 0, 0, 0.3948], ["Zn", "1a", 0, 0, 0.5922], ["Zn", "1a", 0, 0, 0.7961], ["Zn", "1b", "1/3", "2/3", 0.0987], ["Zn", "1b", "1/3", "2/3", 0.2961], ["Zn", "1b", "1/3", "2/3", 0.4936], ["Mn", "1b", "1/3", "2/3", 0.6946], ["Mn", "1b", "1/3", "2/3", 0.8984], ["S", "1a", 0, 0, 0.0741], ["S", "1a", 0, 0, 0.2715], ["S", "1a", 0, 0, 0.469], ["S", "1a", 0, 0, 0.6663], ["S", "1a", 0, 0, 0.8702], ["S", "1b", "1/3", "2/3", 0.1728], ["S", "1b", "1/3", "2/3", 0.3702], ["S", "1b", "1/3", "2/3", 0.5677], ["S", "1b", "1/3", "2/3", 0.7711], ["S", "1b", "1/3", "2/3", 0.975]], "relaxed_in": "r²SCAN", "starting_structure": "a calculated one from the Materials Project"}, "values": {"has_imaginary_modes": false, "highest_frequency_cm-1": 346, "optical_frequencies_at_gamma_cm-1": [25, 26, 26, 26, 44, 45, 49, 49, 60, 60, 61, 62, 62, 63, 66, 67, 69, 69, 71, 71, 115, 121, 158, 165, 188, 188, 199, 266, 267, 267, 268, 273, 273, 273, 273, 274, 275, 275, 276, 276, 278, 278, 279, 279, 289, 290, 310, 311, 321, 322, 337, 338, 338, 339, 340, 344, 346], "frequencies_at_zone_boundary_cm-1": {"A": [12, 12, 14, 14, 30, 33, 35, 36, 38, 38, 53, 54, 57, 57, 63, 64, 65, 66, 69, 69, 71, 71, 90, 92, 138, 146, 176, 179, 192, 199, 266, 267, 267, 268, 273, 273, 273, 273, 274, 275, 276, 276, 278, 278, 279, 279, 289, 290, 310, 310, 321, 322, 337, 338, 338, 338, 340, 341, 345, 346], "M": [65, 71, 74, 76, 79, 83, 83, 87, 87, 88, 89, 90, 92, 93, 93, 95, 97, 107, 109, 115, 177, 186, 186, 195, 196, 197, 198, 199, 200, 202, 282, 284, 286, 289, 291, 292, 292, 293, 295, 295, 298, 298, 300, 301, 302, 302, 303, 307, 309, 310, 318, 320, 324, 325, 327, 329, 331, 335, 336, 339], "L": [66, 70, 75, 77, 78, 82, 84, 87, 87, 88, 88, 90, 92, 92, 93, 96, 101, 102, 112, 114, 178, 182, 192, 193, 195, 197, 199, 199, 200, 202, 283, 284, 286, 289, 291, 292, 292, 293, 294, 295, 297, 298, 300, 301, 301, 302, 305, 306, 309, 310, 318, 320, 324, 325, 327, 328, 332, 333, 336, 339]}, "dispersion_cm-1": {"(ζ, 0, 0)": {"ζ = 0": [0, 0, 0, 25, 26, 26, 26, 44, 45, 49, 49, 60, 61, 61, 62, 62, 63, 66, 67, 69, 69, 71, 71, 115, 121, 158, 165, 188, 188, 199, 266, 267, 268, 269, 273, 273, 273, 274, 274, 275, 276, 276, 278, 278, 279, 279, 287, 289, 307, 310, 321, 323, 335, 337, 338, 338, 339, 340, 344, 346], "ζ = 1/4*": [53, 58, 59, 62, 62, 66, 68, 71, 75, 78, 79, 81, 83, 85, 87, 100, 104, 116, 119, 120, 127, 135, 136, 154, 155, 170, 173, 184, 185, 193, 275, 277, 280, 281, 284, 284, 286, 286, 287, 288, 289, 290, 291, 294, 296, 297, 298, 298, 309, 310, 312, 316, 327, 327, 328, 329, 329, 331, 332, 334], "ζ = 1/2": [67, 72, 74, 78, 81, 83, 84, 87, 88, 89, 89, 91, 92, 93, 93, 94, 97, 107, 108, 114, 178, 187, 187, 195, 197, 197, 199, 200, 202, 203, 282, 285, 286, 288, 289, 291, 292, 293, 294, 296, 297, 299, 300, 300, 301, 305, 307, 309, 313, 314, 318, 319, 322, 324, 325, 327, 328, 331, 334, 336]}, "(ζ, ζ, 0)": {"ζ = 0": [0, 0, 0, 25, 26, 26, 26, 44, 45, 49, 49, 60, 61, 61, 62, 62, 63, 66, 67, 69, 69, 71, 71, 115, 121, 158, 165, 188, 188, 199, 266, 267, 267, 269, 273, 273, 273, 274, 274, 275, 276, 276, 278, 278, 279, 279, 288, 289, 302, 310, 321, 323, 337, 338, 338, 338, 339, 340, 344, 346], "ζ = 1/3*": [71, 76, 77, 78, 86, 90, 93, 94, 100, 104, 112, 115, 126, 129, 133, 135, 136, 138, 139, 139, 173, 176, 179, 179, 180, 184, 185, 186, 189, 193, 279, 286, 294, 294, 295, 296, 296, 296, 297, 300, 305, 305, 305, 306, 308, 310, 311, 312, 313, 314, 314, 315, 315, 315, 317, 319, 322, 325, 329, 330], "ζ = 1/2": [67, 72, 74, 78, 81, 83, 84, 87, 88, 89, 89, 91, 92, 93, 93, 94, 97, 107, 108, 114, 178, 187, 187, 195, 197, 197, 199, 200, 202, 203, 282, 285, 286, 288, 289, 291, 292, 293, 294, 296, 297, 299, 300, 300, 301, 305, 307, 309, 313, 314, 318, 319, 322, 324, 325, 327, 328, 331, 334, 336]}, "(0, 0, ζ)": {"ζ = 0": [0, 0, 0, 25, 26, 26, 26, 44, 45, 49, 49, 60, 61, 61, 62, 62, 63, 66, 67, 69, 69, 71, 71, 115, 121, 158, 165, 188, 188, 199, 266, 267, 267, 268, 273, 273, 273, 273, 275, 275, 276, 276, 278, 278, 279, 279, 289, 290, 310, 311, 321, 322, 333, 337, 338, 338, 339, 340, 346, 346], "ζ = 1/4*": [7, 7, 16, 20, 20, 31, 32, 42, 42, 47, 51, 52, 58, 59, 63, 63, 66, 66, 69, 69, 71, 71, 77, 105, 130, 152, 171, 184, 191, 199, 266, 267, 267, 268, 273, 273, 273, 273, 275, 275, 276, 276, 278, 278, 279, 279, 289, 290, 310, 311, 321, 322, 336, 338, 338, 338, 339, 340, 345, 346], "ζ = 1/2": [12, 12, 14, 14, 30, 33, 35, 36, 38, 38, 53, 54, 57, 57, 63, 64, 65, 66, 69, 69, 71, 71, 90, 92, 138, 146, 176, 179, 192, 199, 266, 267, 267, 268, 273, 273, 273, 273, 274, 275, 276, 276, 278, 278, 279, 279, 289, 290, 310, 310, 321, 322, 337, 338, 338, 338, 340, 341, 345, 346]}}, "density_of_states": {"bin_width_cm-1": 20, "percent_of_modes": [0, 1, 2, 9, 12, 7, 4, 2, 4, 9, 0, 0, 0, 3, 21, 13, 13, 0]}, "mean_frequency_cm-1": 211, "mean_frequency_by_element_cm-1": {"Zn": 150, "Mn": 169, "S": 267}, "debye_temperature_of_the_mean_frequency_K": 404, "widest_gap_cm-1": 63, "branch_groups": [{"branches": 30, "range_cm-1": [0, 203], "kinetic_energy_percent": {"Zn": 67, "S": 18, "Mn": 15}}, {"branches": 30, "range_cm-1": [266, 346], "kinetic_energy_percent": {"S": 82, "Zn": 13}}], "zero_point_energy_meV_per_atom": 39.2, "vibrational_free_energy_meV_per_atom": {"50 K": 39, "100 K": 35, "200 K": 19, "298 K": -6, "600 K": -128, "1000 K": -347}, "vibrational_entropy_J_per_K_mol_atoms": {"50 K": 3.1, "100 K": 9.4, "200 K": 21.0, "298 K": 29.6, "600 K": 46.1, "1000 K": 58.6}, "isochoric_heat_capacity_J_per_K_mol_atoms": {"50 K": 5.9, "100 K": 12.9, "200 K": 20.2, "298 K": 22.5, "600 K": 24.3, "1000 K": 24.7}, "isochoric_specific_heat_at_298_K_J_per_g_K": 0.473, "mean_on_site_force_constant_N_per_m": {"Zn": 110, "Mn": 121, "S": 148}, "rms_displacement_along_one_axis_at_298_K_Å": {"Zn": 0.104, "Mn": 0.113, "S": 0.095}, "rms_displacement_along_one_axis_at_0_K_Å": {"Zn": 0.047, "Mn": 0.051, "S": 0.05}, "rms_displacement_by_axis_at_298_K_Å": {"Zn": {"c": 0.105, "perpendicular to c": 0.104}, "Mn": {"c": 0.105, "perpendicular to c": 0.116}, "S": {"c": 0.093, "perpendicular to c": 0.097}}}, "ground_state": {"method": "r²SCAN", "program": "dft", "energy_above_hull_meV_per_atom": 9, "magnetic_order": "antiferromagnetic"}, "notes_on_the_results": {"notes": ["For the interpolation, each force constant, apart from the dipoles' part, which is summed by Ewald's method, is shared among its pair's periodic images, with weights that fall as the seventh power of their distance, and the shares are then adjusted to meet Born and Huang's conditions of rotational invariance and zero stress. That leaves the modes at the superlattice's own wavevectors as they were calculated.", "The optical frequencies at Γ are without the shift of the longitudinal modes, which takes none above the highest.", "The zone's boundary is listed only where a wave doubles the cell. The softest mode there has 64% of its kinetic energy on Zn and 33% on S, and moves the atoms mostly perpendicular to c.", "The forces are those of its calculated antiferromagnetic order at 0 K.", "The dispersion's lines are in the reciprocal axes of the conventional cell, and run from Γ up to the wave that doubles the primitive cell. A point with * is interpolated, which is least sure for the lowest branches, and can make a real mode imaginary, or an imaginary one real. At ζ = 0 the longitudinal modes have their shift for that direction. On a superlattice under 10 Å across, a low mode with * can be off by half or more, as one was in our test of HfVGe. The moments make some equivalent directions unlike. Each line is only one of those, and its indices don't say which.", "The remaining notes are on the crystal's structure and ground state.", "In its magnetic order, a distortion strains the crystal by up to 0.2% and shifts atoms by up to 0.02 Å, which is averaged out in the structure that is given.", "Without a U, the gap in r²SCAN of a compound with moments on an open d shell can be several times too narrow."]}, "run_times": {"this_property": ["r²SCAN single point, 321 runs (spin-polarised): from 44 s (40 atoms, 64 k-points) to 3.2 min (80 atoms, 32 k-points) on 16 vCPUs, summing to 8.8 h.", "PBEsol+U single point, 2 runs (40 atoms, spin-polarised): 15 s (18 k-points) and 26 s (48 k-points) on 16 vCPUs (AMD EPYC).", "PBEsol+U relaxation (40 atoms, 18 k-points, spin-polarised, 5 steps): 45 s on 16 vCPUs (AMD EPYC).", "PBEsol+U single point with band energies, 2 runs (40 atoms, 48 k-points, spin-polarised): 41 s (bands at 11 k-points) and 82 s (bands at 37 k-points) on 16 vCPUs (AMD EPYC).", "PBEsol+U DFPT permittivity and Born charges with their ground state (40 atoms, 24 k-points, further k-points of its own for the field's response, spin-polarised): 4.1 min on 16 vCPUs (AMD EPYC).", "phonopy, phonon spectrum and thermal properties from given force constants (20 atoms): 5 s on 4 vCPUs (AMD EPYC).", "phonopy, phonon spectrum and thermal properties from given force constants (20 atoms): 58 s on 1 vCPU (Intel Xeon).", "phonopy, phonon density of states from given force constants (20 atoms): 16 s on 1 vCPU (Intel Xeon).", "phonopy, phonon dispersion from given force constants (20 atoms): 1 s on 1 vCPU (Intel Xeon).", "Together these used 143 vCPU-hours."]}}